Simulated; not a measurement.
{"formula": "BiSn5Te4", "space_group": "I4/mmm", "property": "plasma frequency and Fermi velocity", "method": {"name": "r²SCAN+rVV10", "program": "The DFT code and BoltzTraP2 26.3.1", "known_error": "In our tests on 28 metals, its plasma frequencies missed the measured ones by 13% in the median and were mostly too high, most of all in the magnets Fe and FeSn, at 1.7 and 2.6 times the measured."}, "notes": ["BoltzTraP2 interpolated the bands from 1235 irreducible k-points. The sums over the Fermi surface are at 300 K, without spin–orbit coupling. The plasma frequency is Drude's, unscreened. All electrons are taken to have one mean free path λ, which isn't calculated. Correlations that make electrons heavier are left out."], "values": {"plasma_frequency_eV": 3.33, "rms_fermi_velocity_1e5_m_per_s": 8.17, "resistivity_times_mean_free_path_1e-16_ohm_m2": 38.3, "lowest_plasma_frequency_eV": 2.62, "highest_plasma_frequency_eV": 3.64, "resistivity_times_mean_free_path_along_best_axis_1e-16_ohm_m2": 33.2, "resistivity_times_mean_free_path_along_worst_axis_1e-16_ohm_m2": 55.6}, "structure": {"cell": {"a": 4.445, "c": 31.797}, "sites": [["Bi", "2a", 0, 0, 0], ["Sn", "2b", 0, 0, 0.5], ["Sn", "4e", 0, 0, 0.0999], ["Sn", "4e", 0, 0, 0.2995], ["Te", "4e", 0, 0, 0.2003], ["Te", "4e", 0, 0, 0.4002]], "relaxed_in": "r²SCAN+rVV10", "starting_structure": "a calculated one from the Alexandria database"}, "ground_state": {"method": "r²SCAN+rVV10", "program": "dft", "energy_above_hull_meV_per_atom": 28, "magnetic_order": "none"}, "notes_on_the_results": {"notes": ["The plasma frequency is 3.64 eV in the ab plane and 2.62 along c, with a root mean square of 3.33. On their own k-mesh, these sums have 0.20 states per eV and atom at the Fermi level.", "The resistivity times λ is 33.2 × 10⁻¹⁶ Ω m² in the ab plane and 55.6 along c, with a harmonic mean of 38.3."]}, "run_times": {"this_property": ["r²SCAN+rVV10 single point with band energies, 9 runs (10 atoms, 243 k-points): from 6 s (bands at 35 k-points) to 50 s (bands at 1,235 k-points) on 16 vCPUs, summing to 3.9 min.", "BoltzTraP2, band interpolation and Boltzmann transport, 5 runs (10 atoms): from 3 s (4 bands, 35 irreducible k-points) to 14 s (5 bands, 1,235 irreducible k-points) on 4 vCPUs (AMD EPYC), summing to 32 s.", "Together these used 64 vCPU-minutes."]}}